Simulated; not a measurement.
{"formula": "Ba8Pd3Pt", "space_group": "R-3m", "property": "relaxed structure and formation energy", "method": {"name": "r²SCAN+rVV10", "program": "our DFT code", "known_error": "On layered crystals in our tests, it missed measured formation enthalpies by 0.08 eV per atom and volumes by 1.9% on average. Its competing phases and elements may have used any of our builds. Put on one zero, their energies agreed within 0.13 meV per atom in nine of ten, but about one magnetic run in fifty ended in another state."}, "notes": ["A learned potential took the relaxation's first steps, and DFT finished it. No distortion of lower symmetry was looked for, except any that an order of spins or orbitals brings, so the crystal may be unstable against one.", "The values with spin–orbit coupling rest on a further run, with no atom moved. All the others leave it out. In our tests on six compounds, our DFT code and VASP differed by 0.01 eV per atom on average in the coupling's effect on the formation energy.", "The hull is built from a list of measured and predicted phases of these elements, in the same method. Most of those were relaxed by a learned potential and then loosely by DFT, which in a few left the potential's cell as it was.", "In our tests the cohesive energies of 22 transition metals missed by 0.4 eV per atom on average, and a compound carries its elements' errors in proportion.", "The states at the Fermi level are averaged over about 0.1 eV.", "A label such as Ba1 counts that element's sites, in the structure's order.", "The formation energy is relative to bcc Ba, fcc Pd (ferromagnetic in r²SCAN+rVV10, unlike the real metal; the moments lower that metal by about 10 meV per Pd atom) and fcc Pt.", "Our list of phases has no other structure of this formula, so none was compared."], "values": {"formation_energy_eV_per_atom": -0.48, "energy_above_hull_meV_per_atom": 3, "cohesive_energy_eV_per_atom": 3.59, "band_gap_eV": 0.0, "states_at_fermi_level_per_eV_per_atom": 0.43, "unenhanced_sommerfeld_coefficient_mJ_per_K2_per_mol_of_atoms": 1.02, "density_g_per_cm3": 5.01, "volume_Å3_per_atom": 44.52, "magnetic_order": "none", "formation_energy_with_spin_orbit_eV_per_atom": -0.466, "band_gap_with_spin_orbit_eV": 0.0, "states_at_fermi_level_with_spin_orbit_per_eV_per_atom": 0.44, "dimensions_of_bonding": 2, "is_polar": false, "nearest_neighbours_Å": {"Ba–Pt": 3.12, "Ba–Pd": 3.14}, "neighbours": {"Ba1": "3 Pd at 3.14 Å", "Ba2": "1 Pt at 3.12 Å and 2 Pd at 3.15 Å", "Pd": "6 Ba (2 at 3.14 and 4 at 3.15 Å) [octahedron, angles 86 to 94°]", "Pt": "6 Ba at 3.12 Å [octahedron, angles 87 to 93°]"}, "lowest_mixture_of_other_formulas": [{"formula": "Ba3Pd2", "space_group": "R-3", "share_of_atoms": 0.417, "formation_energy_eV_per_atom": -0.483, "structure_is_by_analogy": true}, {"formula": "Ba3Pt", "space_group": "R-3", "share_of_atoms": 0.333, "formation_energy_eV_per_atom": -0.534, "structure_is_from": "our own calculations"}, {"formula": "Ba2Pd", "space_group": "R3m", "share_of_atoms": 0.25, "formation_energy_eV_per_atom": -0.415, "structure_is_from": "OQMD"}], "energy_above_that_mixture_meV_per_atom": 3}, "structure": {"cell": {"a": 9.151, "c": 22.102}, "sites": [["Ba", "6c", 0, 0, 0.2434], ["Ba", "18h", 0.1649, 0.8351, 0.5768], ["Pd", "9d", 0.5, 0, 0.5], ["Pt", "3b", 0, 0, 0.5]], "relaxed_in": "r²SCAN+rVV10", "before_relaxation": {"source": "a calculated one from the Alexandria database", "space_group": "R-3m", "cell": {"a": 9.314, "c": 22.301}, "sites": [["Ba", "6c", 0, 0, 0.2435], ["Ba", "18h", 0.1647, 0.8353, 0.5769], ["Pd", "9d", 0.5, 0, 0.5], ["Pt", "3b", 0, 0, 0.5]]}}, "notes_on_the_results": {"notes": ["The strongest bonds, judged by their lengths, form layers, and the shortest contact between those is Ba–Ba at 4.76 Å.", "The relaxed crystal is itself among the listed phases, one from Alexandria.", "No lower state came from starting with parallel spins. The relaxation ended with a net 0.07 μB in its cell of 12 atoms, which counts as only a trace, so the final run had no spin."]}, "run_times": {"relaxation_and_ground_state": ["The learned potential PET-MAD, first guess at the structure, which DFT may not use (12 atoms): 15 s on 4 vCPUs (AMD EPYC).", "Our DFT code, r²SCAN+rVV10 single point, 2 runs (12 atoms): 16 s (4×4×4 k-mesh, light settings) and 24 s (3×3×3 k-mesh, spin-polarised) on 4 vCPUs (AMD EPYC).", "Our DFT code, r²SCAN+rVV10 single point, 2 runs (12 atoms, 4×4×4 k-mesh, spin-polarised, light settings): 9 to 11 s each on 16 vCPUs.", "Our DFT code, r²SCAN+rVV10 relaxation, 2 runs (12 atoms): 14 s (6×6×6 k-mesh, 2 steps) and 27 s (80 k-points, spin-polarised, 6 steps) on 16 vCPUs (AMD EPYC).", "Our DFT code, r²SCAN+rVV10 single point with band energies (12 atoms, 108 k-points, bands at 60 k-points): 20 s on 16 vCPUs (AMD EPYC).", "Our DFT code, r²SCAN+rVV10 single point with density of states (12 atoms, 50 k-points, 400-point k-mesh for the density of states): 14 s on 16 vCPUs (AMD EPYC).", "Our DFT code, r²SCAN+rVV10+SOC single point with density of states (12 atoms, 50 k-points, 400-point k-mesh for the density of states): 43 s on 16 vCPUs (AMD EPYC).", "Together these used 40 vCPU-minutes."]}}